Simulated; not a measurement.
{"formula": "BaZrAs2", "space_group": "R3m", "property": "optical response and colour of a metal", "method": {"name": "r²SCAN+rVV10", "program": "dft", "known_error": "In our tests on 21 metals, its reflectance near 633 nm missed the measured one by 4 percentage points in the median, but by 19 to 28 in copper, TiN and AuAl₂, and in an earlier test by 38 in VN."}, "notes": ["The spectrum is that of independent particles, without local fields or spin–orbit coupling. The free electrons' damping isn't calculated, but taken as 0.1 eV. The transitions between bands are smeared by 0.1 eV, and their lifetimes, which would smooth peaks and dips, are left out.", "A reflectance is a flat surface's at normal incidence, and the colour is that of its mirror reflection in daylight. They and ε are means over polarisations. The film is free-standing and has that mean ε, and the sunlight is AM1.5G. The sphere is far smaller than the wavelength, and a value for a range is a mean over photon energy. The dip is the lowest clear local minimum from 390 to 750 nm, and its place is only rough.", "The lowest plasmon is taken as the first energy at which ε₁ rises through zero with an ε₂ under 2, or under 5 if that zero is sharp. The strongest peak of energy loss can lie far higher."], "values": {"unscreened_plasma_energy_of_free_electrons_eV": 1.91, "least_unscreened_plasma_energy_over_polarisations_eV": 1.48, "polarisation_of_plasmon_and_onset": "across c", "lowest_plasmon_eV": 0.48, "interband_onset_eV": null, "width_of_clear_window_above_plasmon_eV": 0.07, "reflectance_percent": {"450 nm": 32, "550 nm": 28, "633 nm": 37, "650 nm": 40}, "permittivity_at_633_nm": {"ε1": 2.6, "ε2": 8.9}, "dip_in_reflectance": {"wavelength_nm": 540, "reflectance_percent": 28}, "interband_ε2": {"0.5 eV": 2.9, "0.75 eV": 5.8, "1 eV": 15, "1.25 eV": 18, "1.5 eV": 16, "2 eV": 8.3, "3 eV": 8.9, "5 eV": 10}, "colour_CIELAB": {"L*": 62, "a*": 8, "b*": -2, "C*": 8}, "sunlight_absorbed_by_an_opaque_piece_percent": 61, "daylight_through_a_10_nm_film_percent": 51, "width_of_hyperbolic_range_eV": 0.01, "absorption_of_a_small_sphere_in_water_um2_per_um3": {"400 to 700 nm": 13, "700 to 1350 nm": 5.4}, "mean_interband_ε2_from_800_to_2500_nm": 12}, "structure": {"cell": {"a": 4.046, "c": 22.658}, "sites": [["Ba", "3a", 0, 0, 0], ["Zr", "3a", 0, 0, 0.1708], ["As", "3a", 0, 0, 0.5699], ["As", "3a", 0, 0, 0.7701]], "relaxed_in": "r²SCAN+rVV10", "starting_structure": "a calculated one from the Alexandria database"}, "ground_state": {"method": "r²SCAN+rVV10", "program": "dft", "energy_above_hull_meV_per_atom": 57, "magnetic_order": "none"}, "notes_on_the_results": {"notes": ["The free electrons' plasma energy is 1.91 eV (2.1 across c and 1.5 along c). The plasmon is given for light polarised across c, where the crystal conducts best. With the transitions between bands, the lowest plasmon lies at 0.48 eV, where that polarisation's ε₁ rises through zero and ε₂, with the free electrons' part, is 4.7. With such a loss a zero counts only if its width is under a fifth of its energy, and this one's width is 0.09 eV, which depends on the assumed damping. By axis, the lowest plasmons are: 0.48 eV across c and none under 8 eV (a zero at 0.32 eV is too damped) along c.", "Up to 8 eV, the mean ε₂ of the transitions between bands has local peaks of 18 at 1.3 eV and 12 at 4.7 eV. For light polarised across c, the ε₂ of the transitions between bands is already over 1 at 0.3 eV, the lowest energy that is looked at, so no onset is given. It stays under 1 from the plasmon up to 0.54 eV, which is a clear window of 0.07 eV, less than the transitions are smeared by.", "At 633 nm, depending on the polarisation, it reflects 40% across c and 32% along c, a contrast of 7 points by the unrounded values.", "Between 0.5 and 5 eV, a small sphere of it in water absorbs with its most prominent peak at 2.04 eV, where its cross-section for each volume is 16 μm² per μm³ and ε is 1.5 + 8.0i for the polarisation that absorbs most. By 5 eV that cross-section has risen further, to 49. The sphere's plasmon needs ε₁ near −3.5 and a small ε₂.", "From 4.82 eV to 5.47 eV, ε₁ is negative for one polarisation and positive for another, and that is the widest of several such stretches. But to count as hyperbolic it has to be larger in size than ε₂ in both, and no such range is 0.05 eV wide. Within that stretch it comes nearest at 4.96 eV, where ε is −1.9 + 11i across c and 1.4 + 9.9i along c.", "The remaining notes are on the crystal's structure and ground state.", "The crystal lies 57 meV per atom above another structure of this formula, one from Alexandria in space group R-3m."]}, "run_times": {"this_property": ["r²SCAN+rVV10 single point with independent-particle optics (4 atoms, 578 k-points, 289-point k-mesh for the optics, 67 bands, k·p interpolation between the k-points): 26 s on 4 vCPUs (AMD EPYC)."]}}